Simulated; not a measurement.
{"formula": "Ge5Si11", "space_group": "Cm", "property": "phonon spectrum", "method": {"name": "harmonic phonons by finite displacements in r²SCAN", "program": "The DFT code for the forces and phonopy 4.13 for the interpolation, with our own scripts for the force constants and sums", "known_error": "In our tests of r²SCAN on insulators without moments, the highest optical frequency at Γ, without any longitudinal shift, was typically 1.3% from the measured one (91 crystals) and the entropy at 298 K 1.2% (62), with nine in ten within about 6 and 4%, but one soft polar mode was 30% too low."}, "notes": ["The force constants are from frozen waves at 6 distinct wavevectors, on a superlattice that is at least 7 Å across.", "The LO–TO splitting is from Born charges and ε∞ found by perturbation theory with r²SCAN.", "On a superlattice under 10 Å across the displacements may be off by 5% or more, since it has few of the long waves on which they rest.", "The sums over the modes are given whether or not the crystal survives to each temperature, and leave out anharmonicity and thermal expansion.", "An instability between the calculated wavevectors could be missed, as could a weak one to a uniform strain.", "The Debye temperature is that of a Debye spectrum with the same mean frequency, and can lie far from the usual one, which rests on the sound waves.", "The dispersion's lines are in the reciprocal axes of the conventional cell, and run from Γ up to the wave that doubles the primitive cell. A point with * is interpolated, which is least sure for the lowest branches, and can make a real mode imaginary. At ζ = 0 the longitudinal modes have their shift for that direction. On a superlattice under 10 Å across, a low mode with * can be off by half or more, as one was in our test of HfVGe. Only the lowest and the highest modes are listed, and … stands for the rest.", "Wavevectors q are in the reciprocal axes of the conventional cell."], "values": {"has_imaginary_modes": false, "highest_frequency_cm-1": 501, "optical_frequencies_at_gamma_cm-1": [70, 76, 77, 78, 82, 84, 88, 88, 90, 92, 93, 98, 98, 102, 108, 117, 120, 126, 126, 130, 131, 134, 136, 143, 145, 149, 151, 158, 164, 170, 177, 189, 199, 201, 209, 213, 237, 243, 248, 262, 265, 274, 286, 288, 297, 301, 308, 316, 328, 334, 340, 347, 362, 370, 386, 386, 387, 388, 389, 391, 392, 397, 398, 401, 405, 407, 411, 417, 427, 432, 436, 444, 446, 452, 455, 457, 461, 463, 469, 471, 473, 475, 477, 478, 482, 486, 487, 488, 490, 492, 494, 498, 501], "frequencies_at_zone_boundary_cm-1": {"q = (1, 0, 0)": [48, 48, 50, 51, 73, 77, 79, 83, 83, 85, 89, 90, 94, 97, 98, 98, 98, 102, 117, 118, 119, 120, 122, 129, 134, 135, 136, 145, 149, 152, 161, 165, 172, 177, 180, 189, 209, 219, 225, 226, 244, 250, 260, 274, 279, 285, 288, 289, 296, 303, 323, 332, 334, 339, 346, 359, 375, 386, 386, 387, 388, 391, 392, 392, 397, 397, 401, 405, 409, 410, 417, 428, 431, 438, 444, 448, 450, 455, 458, 461, 462, 467, 470, 472, 475, 480, 482, 484, 486, 488, 489, 490, 492, 494, 496, 499], "q = (1, 0, 1/2)": [50, 55, 56, 62, 75, 82, 84, 86, 90, 92, 94, 95, 98, 101, 104, 106, 111, 113, 117, 117, 119, 123, 125, 126, 128, 131, 133, 135, 139, 143, 144, 151, 159, 165, 180, 189, 213, 226, 230, 238, 251, 256, 258, 269, 281, 283, 288, 288, 295, 308, 317, 325, 328, 340, 348, 361, 373, 385, 386, 387, 387, 391, 391, 392, 397, 397, 400, 405, 407, 411, 414, 427, 431, 436, 446, 447, 450, 457, 457, 460, 461, 469, 470, 472, 474, 478, 479, 482, 484, 486, 488, 489, 492, 494, 496, 498], "q = (0, 0, 1/2)": [56, 58, 59, 60, 75, 80, 82, 84, 86, 86, 93, 93, 97, 99, 100, 101, 104, 110, 117, 117, 120, 122, 122, 126, 132, 133, 136, 137, 143, 144, 149, 158, 161, 167, 183, 185, 206, 223, 230, 250, 252, 252, 258, 265, 274, 285, 288, 290, 292, 310, 320, 327, 329, 338, 350, 362, 374, 384, 386, 386, 387, 390, 391, 393, 397, 397, 400, 405, 409, 410, 415, 426, 430, 439, 444, 446, 450, 455, 457, 463, 464, 467, 471, 472, 474, 475, 480, 482, 484, 486, 487, 489, 492, 494, 496, 497], "q = (1/2, 1/2, 0)": [86, 87, 94, 99, 101, 102, 110, 111, 114, 115, 118, 120, 122, 125, 131, 132, 135, 141, 146, 150, 152, 157, 163, 163, 175, 178, 180, 182, 184, 189, 191, 197, 220, 225, 236, 239, 245, 249, 252, 255, 260, 261, 271, 280, 286, 293, 302, 312, 316, 320, 321, 329, 332, 338, 348, 357, 368, 370, 373, 374, 379, 381, 383, 387, 390, 390, 392, 393, 398, 400, 402, 418, 421, 421, 423, 424, 425, 427, 430, 432, 441, 451, 455, 455, 459, 463, 464, 466, 468, 471, 471, 473, 476, 478, 480, 486], "q = (1/2, 1/2, 1/2)": [91, 93, 96, 102, 105, 111, 112, 116, 117, 122, 122, 125, 126, 128, 130, 132, 136, 139, 142, 148, 148, 156, 158, 159, 169, 172, 176, 177, 180, 183, 189, 194, 224, 229, 236, 244, 248, 252, 254, 257, 259, 264, 269, 279, 287, 294, 301, 312, 316, 320, 320, 329, 330, 336, 346, 357, 365, 370, 371, 374, 379, 381, 382, 386, 388, 390, 391, 394, 397, 400, 401, 418, 420, 422, 424, 424, 425, 426, 428, 429, 441, 451, 454, 455, 460, 462, 465, 466, 467, 470, 472, 473, 475, 478, 479, 485]}, "dispersion_cm-1": {"(ζ, 0, 0)": {"ζ = 0": [0, 0, 0, 70, 76, 77, 78, 82, 84, 88, 88, 90, 92, 93, 98, 99, 102, "…", 491, 492, 494, 498, 501], "ζ = 1/2*": [27, 27, 49, 64, 66, 73, 77, 80, 84, 85, 89, 89, 93, 93, 98, "…", 491, 492, 493, 497, 500], "ζ = 1": [48, 49, 50, 51, 73, 77, 79, 83, 83, 85, 89, 90, 94, 97, 98, "…", 490, 492, 494, 496, 499]}, "(0, ζ, 0)": {"ζ = 0": [0, 0, 0, 70, 76, 77, 78, 82, 84, 88, 88, 90, 92, 93, 98, 99, 102, "…", 491, 492, 494, 498, 501], "ζ = 1/2*": [87, 91, 94, 97, 100, 104, 108, 110, 112, 114, 117, 119, 121, 129, 129, "…", 474, 475, 478, 480, 486], "ζ = 1": [48, 49, 50, 51, 73, 77, 79, 83, 83, 85, 89, 90, 94, 97, 98, "…", 490, 492, 494, 496, 499]}, "(0, 0, ζ)": {"ζ = 0": [0, 0, 0, 70, 76, 77, 78, 82, 84, 88, 88, 90, 92, 93, 98, 99, 102, "…", 491, 492, 494, 498, 501], "ζ = 1/4*": [31, 31, 46, 69, 77, 80, 81, 83, 85, 86, 86, 91, 93, 97, 99, "…", 491, 492, 494, 497, 499], "ζ = 1/2": [56, 58, 59, 60, 75, 80, 82, 84, 86, 86, 93, 93, 97, 99, 100, 101, "…", 489, 492, 494, 496, 497]}}, "density_of_states": {"bin_width_cm-1": 40, "percent_of_modes": [0, 2, 13, 11, 8, 5, 7, 7, 5, 12, 9, 15, 6]}, "mean_frequency_cm-1": 291, "mean_frequency_by_element_cm-1": {"Ge": 192, "Si": 336}, "debye_temperature_of_the_mean_frequency_K": 558, "widest_gap_cm-1": 0, "zero_point_energy_meV_per_atom": 54.1, "vibrational_free_energy_meV_per_atom": {"50 K": 54, "100 K": 52, "200 K": 41, "298 K": 22, "600 K": -75, "1000 K": -262}, "vibrational_entropy_J_per_K_mol_atoms": {"50 K": 1.5, "100 K": 5.8, "200 K": 14.9, "298 K": 22.5, "600 K": 38.3, "1000 K": 50.6}, "isochoric_heat_capacity_J_per_K_mol_atoms": {"50 K": 3.6, "100 K": 9.2, "200 K": 17.2, "298 K": 20.7, "600 K": 23.8, "1000 K": 24.5}, "isochoric_specific_heat_at_298_K_J_per_g_K": 0.494, "mean_on_site_force_constant_N_per_m": {"Ge": 203, "Si": 215}, "rms_displacement_along_one_axis_at_298_K_Å": {"Ge": 0.08, "Si": 0.08}, "rms_displacement_along_one_axis_at_0_K_Å": {"Ge": 0.04, "Si": 0.048}, "rms_displacement_by_axis_at_298_K_Å": {"Ge": {"a": 0.078, "b": 0.081, "c": 0.08}, "Si": {"a": 0.077, "b": 0.081, "c": 0.08}}}, "structure": {"cell": {"a": 27.809, "b": 3.895, "c": 13.492, "beta": 113.83}, "sites": [["Ge", "2a", 0, 0, 0], ["Ge", "2a", 0.028, 0, 0.3565], ["Ge", "2a", 0.1241, 0, 0.4375], ["Ge", "2a", 0.4036, 0, 0.1725], ["Ge", "2a", 0.528, 0, 0.6073], ["Ge", "2a", 0.6534, 0, 0.0443], ["Ge", "2a", 0.7478, 0, 0.6263], ["Ge", "2a", 0.7795, 0, 0.4808], ["Ge", "2a", 0.8702, 0, 0.0582], ["Ge", "2a", 0.9038, 0, 0.9169], ["Si", "2a", 0.0295, 0, 0.8557], ["Si", "2a", 0.1222, 0, 0.9321], ["Si", "2a", 0.1537, 0, 0.7935], ["Si", "2a", 0.1549, 0, 0.2944], ["Si", "2a", 0.2475, 0, 0.3697], ["Si", "2a", 0.2467, 0, 0.8731], ["Si", "2a", 0.279, 0, 0.2312], ["Si", "2a", 0.2797, 0, 0.7366], ["Si", "2a", 0.372, 0, 0.3137], ["Si", "2a", 0.3721, 0, 0.8071], ["Si", "2a", 0.4039, 0, 0.6694], ["Si", "2a", 0.497, 0, 0.7498], ["Si", "2a", 0.4976, 0, 0.2463], ["Si", "2a", 0.5304, 0, 0.1109], ["Si", "2a", 0.623, 0, 0.1881], ["Si", "2a", 0.6228, 0, 0.6863], ["Si", "2a", 0.6539, 0, 0.5482], ["Si", "2a", 0.7482, 0, 0.1236], ["Si", "2a", 0.7762, 0, 0.9805], ["Si", "2a", 0.8741, 0, 0.5619], ["Si", "2a", 0.9033, 0, 0.4206], ["Si", "2a", 0.9959, 0, 0.4966]], "relaxed_in": "r²SCAN", "starting_structure": "a calculated one from the Open Quantum Materials Database"}, "ground_state": {"method": "r²SCAN", "program": "dft", "energy_above_hull_meV_per_atom": 7, "magnetic_order": "none"}, "notes_on_the_results": {"notes": ["The optical frequencies at Γ are without the shift of the longitudinal modes, which takes none above the highest.", "The zone's boundary is listed only where a wave doubles the cell. The softest mode there has 68% of its kinetic energy on Ge and 32% on Si, and moves the atoms mostly along b. Ge moves furthest.", "The spectrum has no gap wider than 6 cm⁻¹.", "The remaining notes are on the crystal's structure and ground state.", "At its size, the gap in r²SCAN is typically 20 to 40% too narrow, by our tests, and can be under half the real one."]}, "run_times": {"this_property": ["r²SCAN single point, 513 runs: from 48 s (32 atoms, 112 k-points) to 7.4 min (64 atoms, 56 k-points) on 16 vCPUs (Intel Xeon), summing to 20 h.", "r²SCAN DFPT permittivity and Born charges with their ground state (32 atoms, 80 k-points, further k-points of its own for the field's response): 6.1 min on 16 vCPUs (AMD EPYC).", "phonopy, phonon spectrum and thermal properties from given force constants (32 atoms): 12 s on 4 vCPUs (AMD EPYC).", "phonopy, phonon density of states from given force constants (32 atoms): 6 s on 4 vCPUs (AMD EPYC).", "phonopy, phonon dispersion from given force constants (32 atoms): 2 s on 4 vCPUs (AMD EPYC).", "Together these used 321 vCPU-hours."]}}